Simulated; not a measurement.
{"formula": "Cs3TlCl6", "space_group": "P2_1/c", "property": "Bader charges", "method": {"name": "r²SCAN+rVV10, with Bader's analysis of the density", "program": "our DFT code", "known_error": "In our tests on over 100 crystals, our DFT code's and VASP's mean charges of an element differed by 0.01 e in the median, and by about 0.3 e at most, in perchlorates, where our DFT code's match a calculation with all the electrons."}, "notes": ["A Bader charge is not an oxidation state: in a salt it's usually smaller, and in an alloy it also counts how the atoms share the space.", "Our own script averages the atoms' charges, and gives any maximum of the density on a bond between two like atoms of a non-metal or metalloid to those atoms.", "The values leave out spin–orbit coupling.", "The remaining notes are on the crystal's structure and ground state.", "The gap of a halide in r²SCAN+rVV10 is typically 25 to 35% too narrow, by our tests."], "structure": {"cell": {"a": 7.572, "b": 8.457, "c": 13.703, "beta": 124.04}, "sites": [["Cs", "2a", 0, 0, 0], ["Cs", "4e", 0.2872, 0.0798, 0.7539], ["Tl", "2d", 0.5, 0, 0.5], ["Cl", "4e", 0.1871, 0.0314, 0.2814], ["Cl", "4e", 0.2509, 0.6559, 0.0401], ["Cl", "4e", 0.4017, 0.2305, 0.053]], "relaxed_in": "r²SCAN+rVV10", "starting_structure": "a calculated one from the Alexandria database"}, "values": {"mean_charges_e": {"Cs": 0.87, "Tl": 1.41, "Cl": -0.67}, "mean_basin_volumes_Å3": {"Cs": 39.1, "Tl": 17.5, "Cl": 35.6}}, "ground_state": {"method": "r²SCAN+rVV10", "program": "our DFT code", "energy_above_hull_meV_per_atom": 41, "magnetic_order": "none"}, "notes_on_the_results": {"notes": ["The basins leave out 4% of the cell, where the density is under 0.001 electrons per bohr³.", "The remaining notes are on the crystal's structure and ground state.", "The crystal lies 41 meV per atom above another structure of this formula, one built by analogy with a form of Cs₃HoCl₆, in space group Pbcm."]}, "run_times": {"this_property": ["Our DFT code, r²SCAN+rVV10 single point with Bader charges (20 atoms, 60 k-points): 28 s on 16 vCPUs (Intel Xeon)."]}}